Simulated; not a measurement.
{"formula": "Y3Co2In3", "space_group": "Amm2", "property": "relaxed structure and formation energy", "method": {"name": "r²SCAN", "program": "our DFT code", "known_error": "On magnetic metals in our tests, it missed measured formation enthalpies by 0.08 eV per atom and volumes by 2% on average. Its competing phases and elements may have used any of our builds. Put on one zero, their energies agreed within 0.13 meV per atom in nine of ten, but about one magnetic run in fifty ended in another state."}, "notes": ["A learned potential took the relaxation's first steps, and DFT finished it. No distortion of lower symmetry was looked for, except any that an order of spins or orbitals brings, so the crystal may be unstable against one.", "The hull is built from a list of measured and predicted phases of these elements, in the same method. Most of those were relaxed by a learned potential and then loosely by DFT, which in a few left the potential's cell as it was.", "In our tests the cohesive energies of 22 transition metals missed by 0.4 eV per atom on average, and a compound carries its elements' errors in proportion.", "The states at the Fermi level are averaged over about 0.1 eV.", "A label such as Y1 counts that element's sites, in the structure's order.", "The formation energy is relative to hcp Y (ferromagnetic in r²SCAN, unlike the real metal; the moments lower that metal by about 40 meV per Y atom), ferromagnetic fcc Co (lower in r²SCAN than its usual form) and tetragonal In.", "Our list of phases has no other structure of this formula, so none was compared.", "r²SCAN puts the magnetic metals Cr, Fe and Co too low in energy beside many of their compounds, so one that has been made can seem unstable, most of all where that element is among its competing phases. In our tests, the formation energies of CoSb, Co₂P, Zr₂Co, HfCo₂, FeGe, FeSi and Cr₃Si lay about 0.1 to 0.2 eV per atom above measured ones, but those of Pt's alloys with Cr or Fe (CrPt₃, FePt, FePt₃ and Fe₃Pt) lay about as far below.", "r²SCAN can give a metal moments that are too large, or that the real one lacks, and can choose the wrong order."], "values": {"formation_energy_eV_per_atom": -0.358, "energy_above_hull_meV_per_atom": 110, "cohesive_energy_eV_per_atom": 3.98, "band_gap_eV": 0.0, "states_at_fermi_level_per_eV_per_atom": 0.59, "unenhanced_sommerfeld_coefficient_mJ_per_K2_per_mol_of_atoms": 1.39, "density_g_per_cm3": 6.72, "volume_Å3_per_atom": 22.53, "magnetic_order": "antiferromagnetic", "kind_of_order_is_decided_in_this_method": true, "net_moment_μB_per_formula_unit": 0.0, "dimensions_of_bonding": 3, "is_polar": true, "nearest_neighbours_Å": {"Co–In": 2.77, "Y–Co": 2.89}, "neighbours": {"Y1": "4 Co at 2.89 Å and 6 In (2 at 3.24 and 4 at 3.25 Å)", "Y2": "4 Co (2 at 2.93 and 2 at 2.95 Å) and 6 In (2 at 3.14, 2 at 3.25 and 2 at 3.34 Å)", "Co": "3 In (1 at 2.77, 1 at 2.94 and 1 at 3.00 Å) and 6 Y (2 at 2.89, 2 at 2.93 and 2 at 2.95 Å)", "In1": "2 Co at 2.77 Å (96° apart), 2 In at 3.13 Å and 6 Y (2 at 3.24 and 4 at 3.34 Å)", "In2": "2 Co at 2.94 and 3.00 Å, 4 In (1 at 3.13, 1 at 3.15 and 2 at 3.71 Å) and 6 Y (2 at 3.14 and 4 at 3.25 Å)"}, "shortest_distances_of_other_pairs_Å": {"Y–Y": 3.71, "Co–Co": 3.71}, "lowest_mixture_of_other_formulas": [{"formula": "YIn", "space_group": "Cmcm", "share_of_atoms": 0.636, "formation_energy_eV_per_atom": -0.621, "structure_is_by_analogy": true}, {"formula": "YCo11", "space_group": "I4_1/amd", "share_of_atoms": 0.273, "formation_energy_eV_per_atom": -0.06, "structure_is_from": "our own calculations"}, {"formula": "Y3In5", "space_group": "Pnma", "share_of_atoms": 0.091, "formation_energy_eV_per_atom": -0.621, "structure_is_from": "the Materials Project"}], "energy_above_that_mixture_meV_per_atom": 110}, "structure": {"cell": {"a": 3.708, "b": 12.938, "c": 7.515}, "sites": [["Y", "2a", 0, 0, 0], ["Y", "4d", 0, 0.213, 0.3939], ["Co", "4e", 0.5, 0.1594, 0.1067], ["In", "2b", 0.5, 0, 0.3534], ["In", "4e", 0.5, 0.1218, 0.7133]], "relaxed_in": "r²SCAN", "before_relaxation": {"source": "a calculated one from the Alexandria database", "space_group": "P-62m", "cell": {"a": 7.449, "c": 3.676}, "sites": [["Y", "3f", 0.4192, 0, 0], ["Co", "2d", "1/3", "2/3", 0.5], ["In", "3g", 0.7599, 0, 0.5]]}}, "repeats": [{"of": "relaxation and ground state", "report": ["VASP relaxed Y₃Co₂In₃ again in r²SCAN, from our DFT code's structure but with its own starting spins, with VASP's own PAW files and energies of the elements. Our DFT code's values are in brackets.", "It has space group Amm2, with a = 3.693 Å (3.708 Å), b = 12.921 Å (12.938 Å), c = 7.567 Å (7.515 Å), and no atom shifted by more than 0.018 Å within the cell.", "Formation energy: −0.359 eV per atom (−0.358).", "Volume: 22.57 Å³ per atom (22.53).", "Gap: 0.00 eV (0.00).", "Net moment: 0.00 μB per formula unit (0.00).", "Largest site moment: 1.56 μB (1.55).", "Magnetism: antiferromagnetic, with no net moment. Spins are parallel out to 4.15 Å, and opposed in all of the Co–Co pairs at 4.43 Å and in none at 5.56 Å. The spins form alternating (001) layers, 3.8 Å apart. The moments within atomic spheres, whose radii are about 0.4 of each atom's shortest bond and so grow with it, are Y1 ±0.14, Co ±1.56 μB.", "This is the lowest state found from 15 collinear starts. On the structure relaxed from parallel spins, rougher runs with fewer k-points give the states these energies in meV per Co, by the share of Co–Co pairs that are opposed: this order (none at 3.72 Å, none at 4.13 Å and all at 4.43 Å), −18.5; none at 3.72 Å, none at 4.13 Å and half at 4.43 Å, −14.6; parallel, 0; none at 3.72 Å, half at 4.13 Å and half at 4.43 Å, +4.4; all at 3.72 Å, none at 4.13 Å and half at 4.43 Å, +94. With each relaxed and with the full k-points, this state lies 17.1 meV per Co below parallel spins. The list leaves out further states, from +9.9 up."], "run_times": {"this_calculation": ["The learned potential PET-OMat, finite-difference Hessian to precondition DFT's relaxation, 3 runs (16 atoms): 9 to 14 s each on 4 vCPUs, summing to 33 s."]}}], "notes_on_the_results": {"notes": ["The crystal's relaxation began in space group P-62m with 8 atoms in the primitive cell, and didn't keep that symmetry.", "The YIn in the mixture lies 17 meV per atom below a measured form, which is in space group Pm-3m (COD 1539397)."]}, "run_times": {"relaxation_and_ground_state": ["The learned potential PET-OMat, first guess at the structure, which DFT may not use (8 atoms): 13 s on 4 vCPUs (AMD EPYC).", "Our DFT code, r²SCAN single point, 3 runs (8 atoms): from 17 s (297 k-points, light settings) to 62 s (297 k-points, spin-polarised, light settings) on 4 vCPUs (Intel Xeon), summing to 1.9 min.", "Our DFT code, r²SCAN single point, 12 runs (spin-polarised): from 18 s (16 atoms, 162 k-points, light settings) to 2.4 min (16 atoms, 336 k-points) on 16 vCPUs, summing to 10 min.", "Our DFT code, r²SCAN relaxation (8 atoms, 250 k-points, spin-polarised, 7 steps): 72 s on 16 vCPUs (Intel Xeon).", "Our DFT code, r²SCAN single point, 5 runs (8 atoms, spin-polarised): from 33 s (432 k-points, light settings) to 4.1 min (686 k-points) on 4 vCPUs, summing to 9.8 min.", "Our DFT code, r²SCAN single point, 2 runs (spin-polarised, light settings): 13 s (16 atoms, 162 k-points) and 63 s (32 atoms, 81 k-points) on 16 vCPUs.", "Our DFT code, r²SCAN relaxation, 3 runs (16 atoms, 112 k-points, spin-polarised): from 35 s (6 steps) to 1.9 min (7 steps) on 16 vCPUs, summing to 3.4 min.", "Our DFT code, r²SCAN single point with band energies (16 atoms, 336 k-points, bands at 150 k-points, spin-polarised): 56 s on 16 vCPUs (AMD EPYC).", "Together these used 5.3 vCPU-hours."]}}